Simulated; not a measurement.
{"series": "A molecule breaks one of a surface atom's bonds (the etchant: H₂O; the proton's relay: none; the surface: Ge(111), with one H on each top Ge atom; the site: 1; the bond: to *Ge (a back bond); the atom's bonds to the solid: 3)", "what_changes": "the atom's end groups", "about": "These values are gathered from the members' own records, and the series may have further members that aren't given here. A pair of members is compared in the methods that have both. The methods disagree on it if two put it in opposite orders, each by more than any stated margin, and it's otherwise too close to tell if one is within that margin. Signs are counted likewise. A percentage is null where the mean size is within the margin. Agreement between methods doesn't show that they're right.", "quantities": [{"quantity": "the barrier from the lowest earlier minimum on the surface to the saddle, in eV", "methods_and_checks": ["Plane-wave PAW DFT on slabs in VASP 6.6.1, with no zero-point terms. A learned potential proposed the structures, r²SCAN+rVV10 converged them, and any other method is a single point on those. Where 17 saddles from the same search were set against experiments, mostly for small molecules on silicon and metals, r²SCAN+rVV10's energy from the gas was off by 0.38 eV on average (70% of their mean size), and too low in 16. Against seven measured activation energies of eliminations from silanes, halodisilanes and germanes in the gas, r²SCAN+rVV10 with zero-point terms was off by 0.18 eV on average (8%), and missed our mark on the changes between like reactions (0.28 eV off, or about 100% of their mean size). On those molecules ωB97M-V (7%) and CCSD(T) (5%) met our marks. The highest step of one atom's removal didn't predict the measured activation energies of eight whole etches of Si and SiO₂, and missed our mark. Three of those, all by halogens or their atoms, had a stage for which no path to a stable product was found, and the other five were off by 0.8 eV on average (about 80%). These checks, and any counts of repeated searches, are from calculations in our DFT code, another code. The quickest 26 of 28 steps that were searched afresh in both codes had the same sort of outcome, though in one a search found only a part of the path. Their r²SCAN+rVV10 barriers and other energies differed by a mean 0.018 eV (under 2%), and by at most 0.05 eV but for two reaction energies (0.13 and 0.28 eV), whose searches probably found different products. The other 2 weren't compared. RPBE has no dispersion term, so can put a state that dispersion binds, as it does a large adsorbed molecule, far too high. The methods' agreement is therefore also counted without it. A value “on a cluster” is a hybrid's on the slab, corrected to the named method on a cluster that is cut from it, and so isn't independent of that hybrid's."], "members": [{"member": "(CH₃)", "r²SCAN+rVV10": 2.07, "HSE06-D3(BJ)": 2.28, "rev-vdW-DF2": 2.05, "RPBE": 2.44, "ωB97M-V on a cluster": 2.3}, {"member": "(NH₂)", "r²SCAN+rVV10": 2.08, "HSE06-D3(BJ)": 2.29, "rev-vdW-DF2": 2.09, "RPBE": 2.41, "ωB97M-V on a cluster": 2.3}, {"member": "(OCH₃)", "r²SCAN+rVV10": 2.07, "HSE06-D3(BJ)": 2.29, "rev-vdW-DF2": 2.06, "RPBE": 2.36, "ωB97M-V on a cluster": 2.32}, {"member": "(OH)", "r²SCAN+rVV10": 2.07, "HSE06-D3(BJ)": 2.26, "rev-vdW-DF2": 2.08, "RPBE": 2.34, "ωB97M-V on a cluster": 2.26}, {"member": "F", "r²SCAN+rVV10": 1.89, "HSE06-D3(BJ)": 2.1, "rev-vdW-DF2": 1.91, "RPBE": 2.23, "ωB97M-V on a cluster": 2.16}, {"member": "H", "r²SCAN+rVV10": 1.96, "HSE06-D3(BJ)": 2.12, "rev-vdW-DF2": 1.92, "RPBE": 2.24, "ωB97M-V on a cluster": 2.17}], "agreement": {"margin": 0.03, "all methods but RPBE and ωB97M-V on a cluster": {"on_each_member's_sign": {"agree": 6, "disagree": 0}, "on_each_pair's_order": {"agree": 8, "disagree": 0, "too_close_to_tell": 7}}, "all methods": {"on_each_member's_sign": {"agree": 6, "disagree": 0}, "on_each_pair's_order": {"agree": 8, "disagree": 0, "too_close_to_tell": 7}}, "HSE06-D3(BJ) against r²SCAN+rVV10": {"on_each_member's_sign": {"agree": 6, "disagree": 0}, "on_each_pair's_order": {"agree": 8, "disagree": 0, "too_close_to_tell": 7}, "mean_difference": 0.2, "mean_absolute_difference_as_percent_of_the_mean_size": 9.9, "mean_absolute_difference_in_changes_between_members_as_percent_of_their_mean_size": 28.1}, "rev-vdW-DF2 against r²SCAN+rVV10": {"on_each_member's_sign": {"agree": 6, "disagree": 0}, "on_each_pair's_order": {"agree": 8, "disagree": 0, "too_close_to_tell": 7}, "mean_difference": -0.005, "mean_absolute_difference_as_percent_of_the_mean_size": 0.9, "mean_absolute_difference_in_changes_between_members_as_percent_of_their_mean_size": 32.0}, "RPBE against r²SCAN+rVV10": {"on_each_member's_sign": {"agree": 6, "disagree": 0}, "on_each_pair's_order": {"agree": 8, "disagree": 0, "too_close_to_tell": 7}, "mean_difference": 0.313, "mean_absolute_difference_as_percent_of_the_mean_size": 15.5, "mean_absolute_difference_in_changes_between_members_as_percent_of_their_mean_size": 56.2}, "ωB97M-V on a cluster against r²SCAN+rVV10": {"on_each_member's_sign": {"agree": 6, "disagree": 0}, "on_each_pair's_order": {"agree": 8, "disagree": 0, "too_close_to_tell": 7}, "mean_difference": 0.228, "mean_absolute_difference_as_percent_of_the_mean_size": 11.3, "mean_absolute_difference_in_changes_between_members_as_percent_of_their_mean_size": 41.4}}}, {"quantity": "the largest rise on the whole way from the reactants to the products, any desorption included, in eV", "methods_and_checks": ["Plane-wave PAW DFT on slabs in VASP 6.6.1, with no zero-point terms. A learned potential proposed the structures, r²SCAN+rVV10 converged them, and any other method is a single point on those. Where 17 saddles from the same search were set against experiments, mostly for small molecules on silicon and metals, r²SCAN+rVV10's energy from the gas was off by 0.38 eV on average (70% of their mean size), and too low in 16. Against seven measured activation energies of eliminations from silanes, halodisilanes and germanes in the gas, r²SCAN+rVV10 with zero-point terms was off by 0.18 eV on average (8%), and missed our mark on the changes between like reactions (0.28 eV off, or about 100% of their mean size). On those molecules ωB97M-V (7%) and CCSD(T) (5%) met our marks. The highest step of one atom's removal didn't predict the measured activation energies of eight whole etches of Si and SiO₂, and missed our mark. Three of those, all by halogens or their atoms, had a stage for which no path to a stable product was found, and the other five were off by 0.8 eV on average (about 80%). These checks, and any counts of repeated searches, are from calculations in our DFT code, another code. The quickest 26 of 28 steps that were searched afresh in both codes had the same sort of outcome, though in one a search found only a part of the path. Their r²SCAN+rVV10 barriers and other energies differed by a mean 0.018 eV (under 2%), and by at most 0.05 eV but for two reaction energies (0.13 and 0.28 eV), whose searches probably found different products. The other 2 weren't compared. RPBE has no dispersion term, so can put a state that dispersion binds, as it does a large adsorbed molecule, far too high. The methods' agreement is therefore also counted without it. A value “on a cluster” is a hybrid's on the slab, corrected to the named method on a cluster that is cut from it, and so isn't independent of that hybrid's."], "members": [{"member": "(CH₃)", "r²SCAN+rVV10": 2.07, "HSE06-D3(BJ)": 2.28, "rev-vdW-DF2": 2.05, "RPBE": 2.48, "ωB97M-V on a cluster": 2.3}, {"member": "(NH₂)", "r²SCAN+rVV10": 2.08, "HSE06-D3(BJ)": 2.29, "rev-vdW-DF2": 2.09, "RPBE": 2.41, "ωB97M-V on a cluster": 2.3}, {"member": "(OCH₃)", "r²SCAN+rVV10": 2.07, "HSE06-D3(BJ)": 2.29, "rev-vdW-DF2": 2.06, "RPBE": 2.36, "ωB97M-V on a cluster": 2.32}, {"member": "(OH)", "r²SCAN+rVV10": 2.07, "HSE06-D3(BJ)": 2.26, "rev-vdW-DF2": 2.08, "RPBE": 2.34, "ωB97M-V on a cluster": 2.26}, {"member": "F", "r²SCAN+rVV10": 1.89, "HSE06-D3(BJ)": 2.1, "rev-vdW-DF2": 1.91, "RPBE": 2.23, "ωB97M-V on a cluster": 2.16}, {"member": "H", "r²SCAN+rVV10": 1.96, "HSE06-D3(BJ)": 2.12, "rev-vdW-DF2": 1.92, "RPBE": 2.3, "ωB97M-V on a cluster": 2.17}], "agreement": {"margin": 0.03, "all methods but RPBE and ωB97M-V on a cluster": {"on_each_member's_sign": {"agree": 6, "disagree": 0}, "on_each_pair's_order": {"agree": 8, "disagree": 0, "too_close_to_tell": 7}}, "all methods": {"on_each_member's_sign": {"agree": 6, "disagree": 0}, "on_each_pair's_order": {"agree": 8, "disagree": 1, "too_close_to_tell": 6}}, "HSE06-D3(BJ) against r²SCAN+rVV10": {"on_each_member's_sign": {"agree": 6, "disagree": 0}, "on_each_pair's_order": {"agree": 8, "disagree": 0, "too_close_to_tell": 7}, "mean_difference": 0.2, "mean_absolute_difference_as_percent_of_the_mean_size": 9.9, "mean_absolute_difference_in_changes_between_members_as_percent_of_their_mean_size": 28.1}, "rev-vdW-DF2 against r²SCAN+rVV10": {"on_each_member's_sign": {"agree": 6, "disagree": 0}, "on_each_pair's_order": {"agree": 8, "disagree": 0, "too_close_to_tell": 7}, "mean_difference": -0.005, "mean_absolute_difference_as_percent_of_the_mean_size": 0.9, "mean_absolute_difference_in_changes_between_members_as_percent_of_their_mean_size": 32.0}, "RPBE against r²SCAN+rVV10": {"on_each_member's_sign": {"agree": 6, "disagree": 0}, "on_each_pair's_order": {"agree": 9, "disagree": 0, "too_close_to_tell": 6}, "mean_difference": 0.33, "mean_absolute_difference_as_percent_of_the_mean_size": 16.3, "mean_absolute_difference_in_changes_between_members_as_percent_of_their_mean_size": 67.2}, "ωB97M-V on a cluster against r²SCAN+rVV10": {"on_each_member's_sign": {"agree": 6, "disagree": 0}, "on_each_pair's_order": {"agree": 8, "disagree": 0, "too_close_to_tell": 7}, "mean_difference": 0.228, "mean_absolute_difference_as_percent_of_the_mean_size": 11.3, "mean_absolute_difference_in_changes_between_members_as_percent_of_their_mean_size": 41.4}}}, {"quantity": "the saddle's energy from the gas, in eV", "methods_and_checks": ["Plane-wave PAW DFT on slabs in VASP 6.6.1, with no zero-point terms. A learned potential proposed the structures, r²SCAN+rVV10 converged them, and any other method is a single point on those. Where 17 saddles from the same search were set against experiments, mostly for small molecules on silicon and metals, r²SCAN+rVV10's energy from the gas was off by 0.38 eV on average (70% of their mean size), and too low in 16. Against seven measured activation energies of eliminations from silanes, halodisilanes and germanes in the gas, r²SCAN+rVV10 with zero-point terms was off by 0.18 eV on average (8%), and missed our mark on the changes between like reactions (0.28 eV off, or about 100% of their mean size). On those molecules ωB97M-V (7%) and CCSD(T) (5%) met our marks. The highest step of one atom's removal didn't predict the measured activation energies of eight whole etches of Si and SiO₂, and missed our mark. Three of those, all by halogens or their atoms, had a stage for which no path to a stable product was found, and the other five were off by 0.8 eV on average (about 80%). These checks, and any counts of repeated searches, are from calculations in our DFT code, another code. The quickest 26 of 28 steps that were searched afresh in both codes had the same sort of outcome, though in one a search found only a part of the path. Their r²SCAN+rVV10 barriers and other energies differed by a mean 0.018 eV (under 2%), and by at most 0.05 eV but for two reaction energies (0.13 and 0.28 eV), whose searches probably found different products. The other 2 weren't compared. RPBE has no dispersion term, so can put a state that dispersion binds, as it does a large adsorbed molecule, far too high. The methods' agreement is therefore also counted without it. A value “on a cluster” is a hybrid's on the slab, corrected to the named method on a cluster that is cut from it, and so isn't independent of that hybrid's."], "members": [{"member": "(CH₃)", "r²SCAN+rVV10": 1.94, "HSE06-D3(BJ)": 2.16, "rev-vdW-DF2": 1.94, "RPBE": 2.48, "ωB97M-V on a cluster": 2.19}, {"member": "(NH₂)", "r²SCAN+rVV10": 1.74, "HSE06-D3(BJ)": 1.95, "rev-vdW-DF2": 1.77, "RPBE": 2.31, "ωB97M-V on a cluster": 1.99}, {"member": "(OCH₃)", "r²SCAN+rVV10": 1.72, "HSE06-D3(BJ)": 1.95, "rev-vdW-DF2": 1.74, "RPBE": 2.28, "ωB97M-V on a cluster": 1.98}, {"member": "(OH)", "r²SCAN+rVV10": 1.67, "HSE06-D3(BJ)": 1.87, "rev-vdW-DF2": 1.7, "RPBE": 2.25, "ωB97M-V on a cluster": 1.92}, {"member": "F", "r²SCAN+rVV10": 1.58, "HSE06-D3(BJ)": 1.8, "rev-vdW-DF2": 1.62, "RPBE": 2.18, "ωB97M-V on a cluster": 1.85}, {"member": "H", "r²SCAN+rVV10": 1.84, "HSE06-D3(BJ)": 2.01, "rev-vdW-DF2": 1.81, "RPBE": 2.3, "ωB97M-V on a cluster": 2.06}], "agreement": {"margin": 0.03, "all methods but RPBE and ωB97M-V on a cluster": {"on_each_member's_sign": {"agree": 6, "disagree": 0}, "on_each_pair's_order": {"agree": 14, "disagree": 0, "too_close_to_tell": 1}}, "all methods": {"on_each_member's_sign": {"agree": 6, "disagree": 0}, "on_each_pair's_order": {"agree": 11, "disagree": 0, "too_close_to_tell": 4}}, "HSE06-D3(BJ) against r²SCAN+rVV10": {"on_each_member's_sign": {"agree": 6, "disagree": 0}, "on_each_pair's_order": {"agree": 14, "disagree": 0, "too_close_to_tell": 1}, "mean_difference": 0.208, "mean_absolute_difference_as_percent_of_the_mean_size": 11.9, "mean_absolute_difference_in_changes_between_members_as_percent_of_their_mean_size": 15.9}, "rev-vdW-DF2 against r²SCAN+rVV10": {"on_each_member's_sign": {"agree": 6, "disagree": 0}, "on_each_pair's_order": {"agree": 14, "disagree": 0, "too_close_to_tell": 1}, "mean_difference": 0.015, "mean_absolute_difference_as_percent_of_the_mean_size": 1.4, "mean_absolute_difference_in_changes_between_members_as_percent_of_their_mean_size": 19.3}, "RPBE against r²SCAN+rVV10": {"on_each_member's_sign": {"agree": 6, "disagree": 0}, "on_each_pair's_order": {"agree": 11, "disagree": 0, "too_close_to_tell": 4}, "mean_difference": 0.552, "mean_absolute_difference_as_percent_of_the_mean_size": 31.6, "mean_absolute_difference_in_changes_between_members_as_percent_of_their_mean_size": 35.6}, "ωB97M-V on a cluster against r²SCAN+rVV10": {"on_each_member's_sign": {"agree": 6, "disagree": 0}, "on_each_pair's_order": {"agree": 14, "disagree": 0, "too_close_to_tell": 1}, "mean_difference": 0.25, "mean_absolute_difference_as_percent_of_the_mean_size": 14.3, "mean_absolute_difference_in_changes_between_members_as_percent_of_their_mean_size": 12.0}}}, {"quantity": "the adsorption energy, in eV", "methods_and_checks": ["Plane-wave PAW DFT on slabs in VASP 6.6.1, with no zero-point terms. A learned potential proposed the structures, r²SCAN+rVV10 converged them, and any other method is a single point on those. Where 17 saddles from the same search were set against experiments, mostly for small molecules on silicon and metals, r²SCAN+rVV10's energy from the gas was off by 0.38 eV on average (70% of their mean size), and too low in 16. Against seven measured activation energies of eliminations from silanes, halodisilanes and germanes in the gas, r²SCAN+rVV10 with zero-point terms was off by 0.18 eV on average (8%), and missed our mark on the changes between like reactions (0.28 eV off, or about 100% of their mean size). On those molecules ωB97M-V (7%) and CCSD(T) (5%) met our marks. The highest step of one atom's removal didn't predict the measured activation energies of eight whole etches of Si and SiO₂, and missed our mark. Three of those, all by halogens or their atoms, had a stage for which no path to a stable product was found, and the other five were off by 0.8 eV on average (about 80%). These checks, and any counts of repeated searches, are from calculations in our DFT code, another code. The quickest 26 of 28 steps that were searched afresh in both codes had the same sort of outcome, though in one a search found only a part of the path. Their r²SCAN+rVV10 barriers and other energies differed by a mean 0.018 eV (under 2%), and by at most 0.05 eV but for two reaction energies (0.13 and 0.28 eV), whose searches probably found different products. The other 2 weren't compared. RPBE has no dispersion term, so can put a state that dispersion binds, as it does a large adsorbed molecule, far too high. The methods' agreement is therefore also counted without it. A value “on a cluster” is a hybrid's on the slab, corrected to the named method on a cluster that is cut from it, and so isn't independent of that hybrid's."], "members": [{"member": "(CH₃)", "r²SCAN+rVV10": -0.13, "HSE06-D3(BJ)": -0.12, "rev-vdW-DF2": -0.12, "RPBE": 0.04, "ωB97M-V on a cluster": -0.11}, {"member": "(NH₂)", "r²SCAN+rVV10": -0.34, "HSE06-D3(BJ)": -0.34, "rev-vdW-DF2": -0.32, "RPBE": -0.09, "ωB97M-V on a cluster": -0.31}, {"member": "(OCH₃)", "r²SCAN+rVV10": -0.35, "HSE06-D3(BJ)": -0.34, "rev-vdW-DF2": -0.32, "RPBE": -0.07, "ωB97M-V on a cluster": -0.33}, {"member": "(OH)", "r²SCAN+rVV10": -0.4, "HSE06-D3(BJ)": -0.39, "rev-vdW-DF2": -0.38, "RPBE": -0.1, "ωB97M-V on a cluster": -0.34}, {"member": "F", "r²SCAN+rVV10": -0.31, "HSE06-D3(BJ)": -0.3, "rev-vdW-DF2": -0.28, "RPBE": -0.06, "ωB97M-V on a cluster": -0.3}, {"member": "H", "r²SCAN+rVV10": -0.12, "HSE06-D3(BJ)": -0.11, "rev-vdW-DF2": -0.11, "RPBE": 0.06, "ωB97M-V on a cluster": -0.11}], "agreement": {"margin": 0.03, "all methods but RPBE and ωB97M-V on a cluster": {"on_each_member's_sign": {"agree": 6, "disagree": 0}, "on_each_pair's_order": {"agree": 12, "disagree": 0, "too_close_to_tell": 3}}, "all methods": {"on_each_member's_sign": {"agree": 4, "disagree": 2}, "on_each_pair's_order": {"agree": 9, "disagree": 0, "too_close_to_tell": 6}}, "HSE06-D3(BJ) against r²SCAN+rVV10": {"on_each_member's_sign": {"agree": 6, "disagree": 0}, "on_each_pair's_order": {"agree": 12, "disagree": 0, "too_close_to_tell": 3}, "mean_difference": 0.00833, "mean_absolute_difference_as_percent_of_the_mean_size": 3.0, "mean_absolute_difference_in_changes_between_members_as_percent_of_their_mean_size": 2.4}, "rev-vdW-DF2 against r²SCAN+rVV10": {"on_each_member's_sign": {"agree": 6, "disagree": 0}, "on_each_pair's_order": {"agree": 12, "disagree": 0, "too_close_to_tell": 3}, "mean_difference": 0.02, "mean_absolute_difference_as_percent_of_the_mean_size": 7.3, "mean_absolute_difference_in_changes_between_members_as_percent_of_their_mean_size": 7.7}, "RPBE against r²SCAN+rVV10": {"on_each_member's_sign": {"agree": 4, "disagree": 2}, "on_each_pair's_order": {"agree": 9, "disagree": 0, "too_close_to_tell": 6}, "mean_difference": 0.238, "mean_absolute_difference_as_percent_of_the_mean_size": 86.7, "mean_absolute_difference_in_changes_between_members_as_percent_of_their_mean_size": 45.5}, "ωB97M-V on a cluster against r²SCAN+rVV10": {"on_each_member's_sign": {"agree": 6, "disagree": 0}, "on_each_pair's_order": {"agree": 9, "disagree": 0, "too_close_to_tell": 6}, "mean_difference": 0.025, "mean_absolute_difference_as_percent_of_the_mean_size": 9.1, "mean_absolute_difference_in_changes_between_members_as_percent_of_their_mean_size": 14.8}}}, {"quantity": "the reaction energy, in eV", "methods_and_checks": ["Plane-wave PAW DFT on slabs in VASP 6.6.1, with no zero-point terms. A learned potential proposed the structures, r²SCAN+rVV10 converged them, and any other method is a single point on those. Where 17 saddles from the same search were set against experiments, mostly for small molecules on silicon and metals, r²SCAN+rVV10's energy from the gas was off by 0.38 eV on average (70% of their mean size), and too low in 16. Against seven measured activation energies of eliminations from silanes, halodisilanes and germanes in the gas, r²SCAN+rVV10 with zero-point terms was off by 0.18 eV on average (8%), and missed our mark on the changes between like reactions (0.28 eV off, or about 100% of their mean size). On those molecules ωB97M-V (7%) and CCSD(T) (5%) met our marks. The highest step of one atom's removal didn't predict the measured activation energies of eight whole etches of Si and SiO₂, and missed our mark. Three of those, all by halogens or their atoms, had a stage for which no path to a stable product was found, and the other five were off by 0.8 eV on average (about 80%). These checks, and any counts of repeated searches, are from calculations in our DFT code, another code. The quickest 26 of 28 steps that were searched afresh in both codes had the same sort of outcome, though in one a search found only a part of the path. Their r²SCAN+rVV10 barriers and other energies differed by a mean 0.018 eV (under 2%), and by at most 0.05 eV but for two reaction energies (0.13 and 0.28 eV), whose searches probably found different products. The other 2 weren't compared. RPBE has no dispersion term, so can put a state that dispersion binds, as it does a large adsorbed molecule, far too high. The methods' agreement is therefore also counted without it. A value “on a cluster” is a hybrid's on the slab, corrected to the named method on a cluster that is cut from it, and so isn't independent of that hybrid's."], "members": [{"member": "(CH₃)", "r²SCAN+rVV10": 0.96, "HSE06-D3(BJ)": 1.12, "rev-vdW-DF2": 0.99, "RPBE": 1.48, "ωB97M-V on a cluster": 0.99}, {"member": "(NH₂)", "r²SCAN+rVV10": 0.74, "HSE06-D3(BJ)": 0.9, "rev-vdW-DF2": 0.79, "RPBE": 1.28, "ωB97M-V on a cluster": 0.77}, {"member": "(OCH₃)", "r²SCAN+rVV10": 0.72, "HSE06-D3(BJ)": 0.9, "rev-vdW-DF2": 0.8, "RPBE": 1.29, "ωB97M-V on a cluster": 0.78}, {"member": "(OH)", "r²SCAN+rVV10": 0.6, "HSE06-D3(BJ)": 0.77, "rev-vdW-DF2": 0.68, "RPBE": 1.17, "ωB97M-V on a cluster": 0.66}, {"member": "F", "r²SCAN+rVV10": 0.5, "HSE06-D3(BJ)": 0.69, "rev-vdW-DF2": 0.6, "RPBE": 1.09, "ωB97M-V on a cluster": 0.59}, {"member": "H", "r²SCAN+rVV10": 0.9, "HSE06-D3(BJ)": 1.04, "rev-vdW-DF2": 0.91, "RPBE": 1.34, "ωB97M-V on a cluster": 0.94}], "agreement": {"margin": 0.03, "all methods but RPBE and ωB97M-V on a cluster": {"on_each_member's_sign": {"agree": 6, "disagree": 0}, "on_each_pair's_order": {"agree": 14, "disagree": 0, "too_close_to_tell": 1}}, "all methods": {"on_each_member's_sign": {"agree": 6, "disagree": 0}, "on_each_pair's_order": {"agree": 14, "disagree": 0, "too_close_to_tell": 1}}, "HSE06-D3(BJ) against r²SCAN+rVV10": {"on_each_member's_sign": {"agree": 6, "disagree": 0}, "on_each_pair's_order": {"agree": 14, "disagree": 0, "too_close_to_tell": 1}, "mean_difference": 0.167, "mean_absolute_difference_as_percent_of_the_mean_size": 22.6, "mean_absolute_difference_in_changes_between_members_as_percent_of_their_mean_size": 9.9}, "rev-vdW-DF2 against r²SCAN+rVV10": {"on_each_member's_sign": {"agree": 6, "disagree": 0}, "on_each_pair's_order": {"agree": 14, "disagree": 0, "too_close_to_tell": 1}, "mean_difference": 0.0583, "mean_absolute_difference_as_percent_of_the_mean_size": 7.9, "mean_absolute_difference_in_changes_between_members_as_percent_of_their_mean_size": 19.6}, "RPBE against r²SCAN+rVV10": {"on_each_member's_sign": {"agree": 6, "disagree": 0}, "on_each_pair's_order": {"agree": 14, "disagree": 0, "too_close_to_tell": 1}, "mean_difference": 0.538, "mean_absolute_difference_as_percent_of_the_mean_size": 73.1, "mean_absolute_difference_in_changes_between_members_as_percent_of_their_mean_size": 28.9}, "ωB97M-V on a cluster against r²SCAN+rVV10": {"on_each_member's_sign": {"agree": 6, "disagree": 0}, "on_each_pair's_order": {"agree": 14, "disagree": 0, "too_close_to_tell": 1}, "mean_difference": 0.0517, "mean_absolute_difference_as_percent_of_the_mean_size": 7.0, "mean_absolute_difference_in_changes_between_members_as_percent_of_their_mean_size": 12.7}}}]}